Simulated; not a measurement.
{"molecule": "Rh(iPr-amd)", "what": "The cross section and rate for the ionisation of (N,N'-diisopropylacetamidinato)rhodium by electrons, with its polarisability, in the gas", "formula": "C8H17N2Rh", "ligands": {"iPr-amd": "N,N'-diisopropylacetamidinato"}, "about": "Each species is calculated as one molecule in vacuum, in its lowest form found. Molecules are chosen to fill series, and some have never been made.", "series": ["The ions of M(iPr-amd), in the gas", "The ions of RhX, in the gas", "The ions of Rh(iPr-amd)(CO)ₙ, in the gas"], "method": {"structure": "The lowest form found of the neutral, a singlet, from starts that the learned potential OrbMol-v2 proposed. It was relaxed in ωB97X-D3(BJ), in PySCF.", "cross_section": "The binary-encounter-Bethe (BEB) model of Kim and Rudd (Phys. Rev. A 50, 3954), a formula with no fitted constant, on the binding and kinetic energies of Hartree–Fock orbitals from PySCF 2.15.1. Those are in def2-TZVP. The level with the largest share (89%) of the orbital that ωB97X-D3(BJ)'s ion lacks is moved to ωB97M-V's vertical ionisation energy, as is any that lies above that, and the others keep Hartree–Fock's energies, which are often too deep. The rates depend strongly on those levels, so they're rougher than the peak. It's the total over all the ions that a collision gives, but leaves out excitation followed by autoionisation. Orbitals of like energies are listed together. Atoms beyond Ne have that basis uncontracted, and SBKJC core potentials, after Huo and Kim (Chem. Phys. Lett. 319, 576). Ionisation from those cores is left out.", "on_G₀W₀'s_levels": "The same sum, on ωB97X-D3(BJ)'s orbitals in that basis, with their binding energies from PySCF's G₀W₀ (density-fitted, by analytic continuation), and with no level moved. Each estimates a band of the photoelectron spectrum, without spin–orbit coupling, though beyond about 20 eV a real band often breaks up into satellites. Levels that DFT puts deeper than 40 eV only keep DFT's energies, and are marked so. A level's make-up is Löwdin's, in the free atoms' orbitals. Each spin has levels of its own, which only roughly stand for the ion's multiplets.", "dipole_and_polarisability": "ωB97M-V without its VV10 term, in PySCF, with all electrons in x2c-TZVPPall and diffuse functions. The polarisability is the electronic part alone, from the dipole in small static fields."}, "checks_against_measurements": ["On 1 measured peak cross section of a transition metal's compound, BEB on Hartree–Fock's levels is off by 0.30 Å² (2.0%), but that is too few to judge. BEB on G₀W₀'s levels is off by 9.7%.", "The rates, and the cross sections away from the peak, aren't checked.", "On 23 measured first photoelectron bands of transition metals' compounds (mostly closed shells), G₀W₀ is off by a mean of 0.25 eV (2.6%) and at most 0.7 eV, which passes the limit of 5% that was set beforehand. Their deeper levels aren't checked.", "On 16 measured polarisabilities (of hydrides, halides, three metallocenes and OsO4), ωB97M-V is off by a mean of 0.31 Å³ (3.6%), which passes the limit of 6% that was set beforehand, as do its trends. It had no case like this one, so this counts as unchecked."], "doubts": ["Some of these results are doubtful; see the notes after them."], "vertical_ionisation_energy_eV": {"ωB97M-V": 6.27, "PBE0-D3(BJ)": 6.15, "r²SCAN-D4": 6.08, "B2GP-PLYP-D3(BJ)": 6.36}, "Hartree–Fock_orbitals_[binding_eV,kinetic_eV,electrons]": [[7.6, 55.5, 1], [8.1, 51.2, 1], [8.4, 62.6, 2, "moved to the ionisation energy"], [9.0, 70.6, 2], [9.2, 63.2, 1], [10.2, 59.1, 1], [10.4, 75.3, 2], [11.3, 47.9, 2], [12.2, 39.1, 2], [12.2, 43.9, 2], [12.9, 38.2, 3], [13.1, 34.0, 3], [13.5, 32.3, 2], [13.8, 37.3, 2], [14.3, 27.0, 1], [14.3, 29.0, 5], [15.1, 28.7, 4], [15.6, 28.4, 2], [16.1, 27.2, 4], [16.5, 29.0, 2], [17.5, 33.7, 2], [18.1, 30.8, 2], [19.1, 36.0, 2], [20.7, 38.4, 2], [22.4, 39.5, 2], [25.0, 34.9, 4], [26.6, 37.2, 2], [26.8, 42.8, 2], [28.5, 37.6, 2], [31.2, 46.1, 2], [34.0, 48.7, 2], [61.8, 65.0, 4], [63.2, 64.5, 2], [99.6, 43.0, 2], [305.6, 435.9, 16], [422.0, 601.8, 4]], "BEB_cross_section_Å²": {"8 eV": 0.459, "10 eV": 1.39, "12 eV": 2.63, "15 eV": 5.51, "20 eV": 12.1, "30 eV": 21.7, "50 eV": 29.9, "70 eV": 31.7, "100 eV": 31.1, "200 eV": 24.9, "500 eV": 14.8, "1000 eV": 8.99}, "its_peak": {"eV": 76, "Å²": 31.8}, "BEB_rate_coefficient_for_Maxwellian_electrons_m³_per_s": {"kT = 2 eV": {"value": 1.8e-15, "with_the_methods'_highest_and_lowest_ionisation_energies": [1.7e-15, 1.9e-15]}, "kT = 3 eV": {"value": 9.6e-15, "with_the_methods'_highest_and_lowest_ionisation_energies": [9.4e-15, 1e-14]}, "kT = 5 eV": {"value": 4.9e-14, "with_the_methods'_highest_and_lowest_ionisation_energies": [4.8e-14, 5e-14]}, "kT = 10 eV": {"value": 2.3e-13, "with_the_methods'_highest_and_lowest_ionisation_energies": [2.3e-13, 2.3e-13]}}, "on_G₀W₀'s_levels": {"G₀W₀_levels_[binding_eV,kinetic_eV,electrons,make-up]": [[6.4, 63.8, 3, "71% Rh 4d"], [6.5, 68.3, 1, "61% Rh 4d, 30% N 2p"], [6.8, 71.1, 2, "90% Rh 4d"], [7.8, 70.9, 2, "90% Rh 4d"], [7.9, 57.0, 1, "46% Rh 4d, 44% N 2p"], [8.3, 56.6, 1, "45% Rh 4d, 43% N 2p"], [10.1, 46.9, 2, "45% N 2p, 25% C 2p"], [10.9, 43.1, 1, "29% N 2p, 27% C 2p"], [11.0, 42.7, 1, "30% C 2p, 26% H 1s"], [11.2, 37.6, 2, "61% C 2p"], [12.1, 37.3, 4, "58% C 2p, 24% H 1s"], [12.4, 33.0, 4, "52% C 2p, 31% H 1s"], [12.7, 37.2, 2, "40% C 2p, 29% H 1s"], [13.5, 30.1, 4, "56% C 2p, 36% H 1s"], [13.6, 27.8, 2, "58% C 2p, 37% H 1s"], [14.1, 29.4, 4, "64% C 2p, 29% H 1s"], [14.5, 29.3, 2, "59% C 2p, 28% H 1s"], [15.1, 28.7, 6, "63% C 2p, 23% H 1s"], [15.9, 34.7, 2, "58% C 2p"], [16.5, 31.4, 2, "55% C 2p, 23% N 2p"], [17.2, 35.3, 2, "46% C 2p"], [18.6, 39.6, 2, "31% C 2p, 28% H 1s"], [20.0, 40.7, 2, "29% C 2s, 23% N 2p"], [22.2, 35.8, 4, "48% C 2s, 33% H 1s"], [23.3, 38.1, 2, "43% C 2s, 27% H 1s"], [23.3, 43.9, 2, "37% C 2s, 23% C 2p"], [24.8, 38.8, 2, "59% C 2s"], [26.6, 46.9, 2, "33% N 2s, 31% C 2s"], [28.7, 49.6, 2, "40% N 2s, 34% C 2s"], [53.5, 65.2, 2, "100% Rh 4p", "DFT's"], [54.7, 65.1, 4, "99% Rh 4p", "DFT's"], [87.6, 43.7, 2, "99% Rh 4s", "DFT's"], [279.7, 435.5, 16, "99% C 1s", "DFT's"], [391.5, 601.3, 4, "100% N 1s", "DFT's"]], "BEB_cross_section_Å²": {"8 eV": 0.983, "10 eV": 2.77, "12 eV": 4.7, "15 eV": 8.85, "20 eV": 16.8, "30 eV": 27.7, "50 eV": 36.2, "70 eV": 37.8, "100 eV": 36.5, "200 eV": 28.9, "500 eV": 16.9, "1000 eV": 10.3}, "its_peak": {"eV": 71, "Å²": 37.8}, "BEB_rate_coefficient_for_Maxwellian_electrons_m³_per_s": {"kT = 2 eV": 3.2e-15, "kT = 3 eV": 1.6e-14, "kT = 5 eV": 7.2e-14, "kT = 10 eV": 3e-13}, "agreement": "Its first level, at 6.34 eV, is within 1% of ωB97M-V's vertical ionisation energy without its spin–orbit shift. Its peak is 19% above that on Hartree–Fock's levels, and its rate at kT = 3 eV is 65% above theirs."}, "in_ωB97M-V": {"dipole_moment_D": 1.35, "mean_polarisability_Å³": 22.6}, "atoms_in_ωB97X-D3(BJ)_Å": "Rh 0.000 0.000 0.000; C -2.722 0.484 -2.514; C -1.795 1.637 -2.115; C -0.662 1.816 -3.122; N -1.221 1.416 -0.801; C -1.857 1.590 0.351; C -3.169 2.306 0.527; N -1.169 1.007 1.326; C -1.693 0.714 2.646; C -0.527 0.608 3.628; C -2.531 -0.568 2.634; H -2.162 -0.466 -2.493; H -3.131 0.628 -3.528; H -3.564 0.391 -1.811; H -2.385 2.572 -2.096; H -1.053 2.013 -4.133; H -0.008 2.649 -2.824; H -0.047 0.901 -3.163; H -3.187 2.853 1.480; H -3.343 3.019 -0.289; H -4.001 1.584 0.535; H -2.338 1.552 2.970; H -0.882 0.404 4.650; H 0.144 -0.213 3.325; H 0.060 1.538 3.634; H -1.915 -1.410 2.276; H -2.908 -0.812 3.640; H -3.392 -0.473 1.954", "notes_on_the_results": {"doubts": ["The triplet of Rh(iPr-amd) lies too close to its singlet to be sure of its spin.", "In ωB97M-V, Rh(iPr-amd) is a mixture of spins (⟨S²⟩ is 0.16, against 0.00 for a pure singlet), and no energy is corrected for that.", "In the reference determinant of B2GP-PLYP-D3(BJ), Rh(iPr-amd)⁺ at the neutral's structure is a mixture of spins (⟨S²⟩ is 1.32, against 0.75 for a pure doublet), which makes B2GP-PLYP-D3(BJ) less sure."]}, "run_times": ["ωB97X-D3(BJ) relaxations of a neutral species, with its vibrations, and its single points in four functionals and with spin–orbit coupling, and its ions at that structure, its Hartree–Fock orbitals and its dipole in small fields, in PySCF (28 atoms): 5,447 s on 16 vCPUs (AMD EPYC).", "ωB97X-D3(BJ) single points of a neutral and its cation, with the neutral's Hartree–Fock orbitals and G0W0 levels, in PySCF (28 atoms): 1,154 s on 16 vCPUs (AMD EPYC)."]}